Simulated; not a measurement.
{"formula": "MgH2", "space_group": "P4_2/mnm", "property": "relaxed structure and ground state", "method": {"name": "OFR2", "program": "VASP 6.6.1", "in_general": "The crystal is relaxed with density functional theory in VASP, a plane-wave PAW code, using OFR2, a meta-GGA functional that takes the density's Laplacian in place of the orbitals' kinetic energy, with spin. DFT starts from a learned potential's guess (PET-MAD or PET-OMat) where that lies near the starting structure, and from the starting structure too where the guess goes far. A few collinear magnetic orders are tried wherever a moment survives, and the relaxation keeps the starting symmetry unless such an order lowers it. All this is at 0 K, for perfectly ordered crystals, without zero-point energy, spin–orbit coupling, a Hubbard U or long-range dispersion forces. VASP gives the energies, forces and stresses, and our own optimiser moves the atoms and the cell, with the stress corrected for the finite cutoff. In our tests 14 of 17 magnets with up to four atoms gave a result, for 4 to 38 core-hours each, and most larger ones hadn't after three hours on 16 CPUs. Its stress missed its energy's slope by enough to move the volumes of elemental H, Mn and Fe by 4 to 5%, and its forces on Zr were noisy by up to 0.08 eV/Å. Two elements that it doesn't take here converged in it to energies that seem too low by over 0.1 eV per atom, and a compound could do the same.", "caveats": ["In our tests this functional took one or more elements, which it isn't run on, to energies that seem too low by over 0.1 eV per atom. A compound could do the same."]}, "values": {"volume_Å3_per_atom": 9.86, "density_g_per_cm3": 1.48, "formation_energy_eV_per_atom": -0.239, "band_gap_eV": 4.07, "least_direct_gap_eV": 4.91, "magnetic_order": "none"}, "structure": {"cell": {"a": 4.461, "c": 2.973}, "sites": [["Mg", "2a", 0, 0, 0], ["H", "4f", 0.3042, 0.3042, 0]], "relaxed_in": "OFR2", "starting_structure": "a measured one from the Crystallography Open Database", "before_relaxation": {"space_group": "P4_2/mnm", "cell": {"a": 4.517, "c": 3.021}, "sites": [["Mg", "2a", 0, 0, 0], ["H", "4f", 0.306, 0.306, 0]]}}, "measured": ["Measured at an unlisted temperature: a = 4.517 Å and c = 3.021 Å (Ellinger et al., Journal of the American Chemical Society 77, 2647, 1955; COD 4124639). The relaxed volume is 4.0% smaller. In the measured cell, the relaxed fractional coordinates put every atom within 0.02 Å of its measured place."], "notes_on_the_results": {"notes": ["Relaxed MgH₂: space group P4_2/mnm, 6 atoms in the primitive cell, 9.86 Å³ per atom, 1.48 g/cm³", "Neighbours: Mg has 6 H (2 at 1.92 and 4 at 1.93 Å) [MgH₆ octahedron, angles 79 to 101°]. H has 3 Mg (1 at 1.92 and 2 at 1.93 Å). The shortest Mg–Mg distance is 2.97 Å.", "Formation energy: −0.239 eV per atom, from hcp Mg (space group P6_3/mmc) and H₂ molecules.", "Magnetism: no moments survive from a start with parallel spins.", "Band gap (OFR2): 4.07 eV, indirect, from a point near k = (0.15, 0.15, 0.07) to a point near k = (0.4, 0.4, 0.5). The least direct gap is 4.91 eV, at a point near k = (0.36, 0.36, 0.5). Here k is in the reciprocal axes of the conventional cell."]}, "run_times": {"this_calculation": ["VASP, OFR2 single point, 2 runs (6 atoms): 26 s (72 k-points, spin-polarised, light settings) and 1.7 min (320 k-points) on 4 vCPUs.", "The learned potential PET-OMat, finite-difference Hessian to precondition DFT's relaxation (6 atoms): 10 s on 4 vCPUs (Intel Xeon).", "VASP, OFR2 relaxation (6 atoms, 72 k-points, 3 steps): 3.1 min on 4 vCPUs (AMD EPYC).", "VASP, OFR2 single point with band energies (6 atoms, 144 k-points, bands at 157 k-points): 2.9 min on 4 vCPUs (AMD EPYC).", "Together these used 33 vCPU-minutes."]}}